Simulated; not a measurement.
{"material": "Si₀.₁₅₆₂₅Ge₀.₈₄₃₇₅/Si₀.₃₄₃₇₅Ge₀.₆₅₆₂₅ on Si(001)", "family": "junctions of silicon, germanium and tin", "design": {"substrate": "Si", "face": "001", "first": "Si0.15625Ge0.84375", "second": "Si0.34375Ge0.65625"}, "junction": "Si₀.₁₅₆₂₅Ge₀.₈₄₃₇₅/Si₀.₃₄₃₇₅Ge₀.₆₅₆₂₅ on Si(001)", "substrate": "Si", "face": "001", "method": "VASP. Each layer is strained to the substrate's lattice and relaxed in r²SCAN+rVV10. Its band edges are HSE06's, plus the shift that spin–orbit coupling gives the valence edge in r²SCAN. A superlattice of the two, relaxed in r²SCAN, lines them up. An alloy's conduction edge is the centre of its lowest unfolded valley. Its valence edge comes from the centre of its cell's three top levels, split again by the standard three-band formula, with its parents' calculated splitting under this strain and the cell's own strength of spin–orbit coupling.", "check_against_measurements": {"summary": "Against 19 measured junctions on (001), the barrier for holes missed by 0.10 eV on average, which passed narrowly. Most were measured by only one laboratory each, 17 have pure silicon as one side, and only three differ in tin, by up to 10%. The four barriers for electrons all join silicon to alloys with at most 35% germanium, so those in germanium-rich or tin alloys are unchecked, as are junctions of germanium with its tin alloys, the (110) face and the gaps.", "properties": {"barrier for holes": {"bar": "met", "least_change_taken_as_resolved": "0.2 eV"}, "barrier for electrons": {"bar": "missed, with only four measured junctions against the six needed, though those were 0.05 eV off on average", "least_change_taken_as_resolved": "0.2 eV"}}}, "limits": "The atoms are at rest and the interfaces abrupt. Each layer is taken as coherent and uniform, whether or not it could be grown so. This method's gaps are mostly too small, by up to about 0.3 eV in cubic III–V compounds, 0.5 in cubic II–VI ones and 0.9 in ZnO, so it can close a narrow gap that is really open. Against the centre of the top levels in cells of 256 atoms, in r²SCAN without spin–orbit coupling, an alloy's valence edge was mostly within 0.04 eV, but up to 0.12 too low in alloys of very unlike anions, whose highest, partly localised level lay up to 0.18 above it. The small cell also mixes the valleys, so the conduction edge can lie 0.3 eV above the cell's lowest level, and is then uncertain by about 0.1.", "definition": "A barrier is the step in energy that a carrier meets in passing from the first layer into the second, as the mean of the superlattice's two interfaces. For electrons it is the second layer's conduction edge less the first's, and for holes the first layer's valence edge less the second's.", "barriers_eV": {"HSE06": {"electrons": -0.078, "holes": 0.18}, "HSE06 with spin–orbit coupling": {"electrons": -0.078, "holes": 0.194}}, "alignment_as_calculated": "of type II, with electrons in the second layer and holes in the first, whose edges lie 0.47 eV apart, though its smaller barrier is near enough to zero for the method's error to change the type", "first_layer": {"material": "Si0.15625Ge0.84375", "cell": "one special quasirandom structure of 32 atoms", "unstrained_a_by_Vegards_law_A": 5.616, "mean_strain_in_plane_percent": -3.28, "strain_along_growth_axis_percent": 2.27, "mean_tensile_stress_in_plane_GPa": -5.4, "mean_bond_lengths_A": {"Ge–Ge": 2.41, "Si–Ge": 2.371, "Si–Si": 2.335}, "band_gap_eV": {"HSE06": 0.638, "HSE06 with spin–orbit coupling": 0.552}, "HSE06_valleys_above_conduction_edge_eV": {"Δ": [0.0, 0.0, 0.52], "X": [0.15, 0.15, 0.64], "L": [0.25, 0.28, 0.27, 0.28], "Γ": [1.01]}, "splitting_of_top_two_valence_bands_from_its_parents_under_this_strain_eV": 0.139, "small_cells_own_highest_level_above_the_valence_edge_eV": 0.002, "structure_before_relaxing": {"cell_A": [[7.682, 0.0, 0.0], [0.0, 7.682, 0.0], [0.0, 0.0, 11.589]], "symbols": ["Si", "Ge", "Ge", "Ge", "Si", "Ge", "Ge", "Ge", "Ge", "Ge", "Ge", "Ge", "Si", "Ge", "Ge", "Ge", "Ge", "Ge", "Si", "Si", "Ge", "Ge", "Ge", "Ge", "Ge", "Ge", "Ge", "Ge", "Ge", "Ge", "Ge", "Ge"], "positions_A": [[0.0, 0.0, 0.724], [1.92, 0.0, 2.173], [1.92, 1.92, 3.622], [0.0, 1.92, 5.07], [0.0, 0.0, 6.519], [1.92, 0.0, 7.968], [1.92, 1.92, 9.416], [0.0, 1.92, 10.865], [0.0, 3.841, 0.724], [1.92, 3.841, 2.173], [1.92, 5.762, 3.622], [0.0, 5.762, 5.07], [0.0, 3.841, 6.519], [1.92, 3.841, 7.968], [1.92, 5.762, 9.416], [0.0, 5.762, 10.865], [3.841, 0.0, 0.724], [5.762, 0.0, 2.173], [5.762, 1.92, 3.622], [3.841, 1.92, 5.07], [3.841, 0.0, 6.519], [5.762, 0.0, 7.968], [5.762, 1.92, 9.416], [3.841, 1.92, 10.865], [3.841, 3.841, 0.724], [5.762, 3.841, 2.173], [5.762, 5.762, 3.622], [3.841, 5.762, 5.07], [3.841, 3.841, 6.519], [5.762, 3.841, 7.968], [5.762, 5.762, 9.416], [3.841, 5.762, 10.865]]}, "structure_after_relaxing": {"cell_A": [[7.682, 0.0, 0.0], [0.0, 7.682, 0.0], [0.0, 0.0, 11.487]], "symbols": ["Si", "Ge", "Ge", "Ge", "Si", "Ge", "Ge", "Ge", "Ge", "Ge", "Ge", "Ge", "Si", "Ge", "Ge", "Ge", "Ge", "Ge", "Si", "Si", "Ge", "Ge", "Ge", "Ge", "Ge", "Ge", "Ge", "Ge", "Ge", "Ge", "Ge", "Ge"], "positions_A": [[-0.006, 0.009, 0.728], [1.891, 0.005, 2.142], [1.933, 1.916, 3.617], [-0.028, 1.92, 5.049], [-0.003, 0.005, 6.457], [1.899, 0.008, 7.864], [1.91, 1.917, 9.328], [-0.0, 1.894, 10.79], [-0.005, 3.833, 0.728], [1.918, 3.837, 2.166], [1.907, 5.767, 3.595], [-0.0, 5.762, 5.073], [-0.003, 3.836, 6.456], [1.895, 3.833, 7.869], [1.914, 5.765, 9.322], [-0.005, 5.789, 10.796], [3.845, 0.003, 0.726], [5.79, 0.032, 2.166], [5.75, 1.915, 3.617], [3.865, 1.915, 4.995], [3.845, 0.031, 6.433], [5.784, 0.004, 7.87], [5.773, 1.917, 9.327], [3.841, 1.921, 10.758], [3.846, 3.838, 0.726], [5.764, 3.809, 2.19], [5.775, 5.766, 3.594], [3.841, 5.766, 5.018], [3.845, 3.809, 6.431], [5.789, 3.837, 7.875], [5.769, 5.765, 9.321], [3.846, 5.761, 10.763]]}}, "second_layer": {"material": "Si0.34375Ge0.65625", "cell": "one special quasirandom structure of 32 atoms", "unstrained_a_by_Vegards_law_A": 5.575, "mean_strain_in_plane_percent": -2.57, "strain_along_growth_axis_percent": 1.67, "mean_tensile_stress_in_plane_GPa": -4.2, "mean_bond_lengths_A": {"Ge–Ge": 2.412, "Si–Ge": 2.376, "Si–Si": 2.338}, "band_gap_eV": {"HSE06": 0.74, "HSE06 with spin–orbit coupling": 0.668}, "HSE06_valleys_above_conduction_edge_eV": {"Δ": [0.0, 0.0, 0.37], "X": [0.15, 0.13, 0.47], "L": [0.48, 0.46, 0.45, 0.46], "Γ": [1.47]}, "splitting_of_top_two_valence_bands_from_its_parents_under_this_strain_eV": 0.113, "small_cells_own_highest_level_above_the_valence_edge_eV": 0.002, "structure_before_relaxing": {"cell_A": [[7.682, 0.0, 0.0], [0.0, 7.682, 0.0], [0.0, 0.0, 11.426]], "symbols": ["Ge", "Ge", "Ge", "Si", "Si", "Ge", "Ge", "Ge", "Ge", "Ge", "Si", "Ge", "Si", "Si", "Si", "Ge", "Ge", "Ge", "Ge", "Ge", "Si", "Si", "Ge", "Ge", "Ge", "Si", "Si", "Ge", "Ge", "Ge", "Si", "Ge"], "positions_A": [[0.0, 0.0, 0.714], [1.92, 0.0, 2.142], [1.92, 1.92, 3.571], [0.0, 1.92, 4.999], [0.0, 0.0, 6.427], [1.92, 0.0, 7.855], [1.92, 1.92, 9.283], [0.0, 1.92, 10.712], [0.0, 3.841, 0.714], [1.92, 3.841, 2.142], [1.92, 5.762, 3.571], [0.0, 5.762, 4.999], [0.0, 3.841, 6.427], [1.92, 3.841, 7.855], [1.92, 5.762, 9.283], [0.0, 5.762, 10.712], [3.841, 0.0, 0.714], [5.762, 0.0, 2.142], [5.762, 1.92, 3.571], [3.841, 1.92, 4.999], [3.841, 0.0, 6.427], [5.762, 0.0, 7.855], [5.762, 1.92, 9.283], [3.841, 1.92, 10.712], [3.841, 3.841, 0.714], [5.762, 3.841, 2.142], [5.762, 5.762, 3.571], [3.841, 5.762, 4.999], [3.841, 3.841, 6.427], [5.762, 3.841, 7.855], [5.762, 5.762, 9.283], [3.841, 5.762, 10.712]]}, "structure_after_relaxing": {"cell_A": [[7.682, 0.0, 0.0], [0.0, 7.682, 0.0], [0.0, 0.0, 11.336]], "symbols": ["Ge", "Ge", "Ge", "Si", "Si", "Ge", "Ge", "Ge", "Ge", "Ge", "Si", "Ge", "Si", "Si", "Si", "Ge", "Ge", "Ge", "Ge", "Ge", "Si", "Si", "Ge", "Ge", "Ge", "Si", "Si", "Ge", "Ge", "Ge", "Si", "Ge"], "positions_A": [[0.004, -0.016, 0.703], [1.914, -0.027, 2.155], [1.891, 1.914, 3.59], [-0.005, 1.923, 5.02], [-0.027, 0.007, 6.369], [1.917, -0.027, 7.758], [1.916, 1.947, 9.176], [-0.004, 1.921, 10.628], [-0.03, 3.858, 0.724], [1.918, 3.867, 2.159], [1.917, 5.767, 3.567], [-0.004, 5.758, 4.963], [0.022, 3.833, 6.375], [1.89, 3.868, 7.781], [1.912, 5.739, 9.173], [-0.003, 5.762, 10.572], [3.836, -0.012, 0.707], [5.768, -0.025, 2.153], [5.792, 1.949, 3.566], [3.847, 1.898, 5.0], [3.869, -0.018, 6.39], [5.766, -0.029, 7.76], [5.764, 1.888, 9.171], [3.844, 1.926, 10.622], [3.871, 3.855, 0.73], [5.765, 3.867, 2.157], [5.767, 5.737, 3.544], [3.846, 5.783, 4.941], [3.816, 3.857, 6.399], [5.792, 3.867, 7.784], [5.769, 5.788, 9.169], [3.843, 5.757, 10.566]]}}, "superlattice_before_relaxing": {"cell_A": [[7.682, 0.0, 0.0], [0.0, 7.682, 0.0], [0.0, 0.0, 34.234]], "symbols": ["Si", "Ge", "Ge", "Ge", "Si", "Ge", "Ge", "Ge", "Ge", "Ge", "Ge", "Ge", "Si", "Ge", "Ge", "Ge", "Ge", "Ge", "Si", "Si", "Ge", "Ge", "Ge", "Ge", "Ge", "Ge", "Ge", "Ge", "Ge", "Ge", "Ge", "Ge", "Si", "Ge", "Ge", "Ge", "Ge", "Ge", "Ge", "Ge", "Ge", "Ge", "Si", "Si", "Ge", "Ge", "Ge", "Ge", "Ge", "Ge", "Ge", "Si", "Si", "Ge", "Ge", "Ge", "Ge", "Ge", "Si", "Ge", "Si", "Si", "Si", "Ge", "Ge", "Ge", "Ge", "Ge", "Si", "Si", "Ge", "Ge", "Ge", "Si", "Si", "Ge", "Ge", "Ge", "Si", "Ge", "Ge", "Ge", "Ge", "Si", "Ge", "Ge", "Si", "Ge", "Ge", "Ge", "Ge", "Ge", "Ge", "Si", "Si", "Ge"], "positions_A": [[7.676, 0.009, 0.728], [1.891, 0.005, 2.142], [1.933, 1.916, 3.617], [7.654, 1.92, 5.049], [7.679, 0.005, 6.457], [1.899, 0.008, 7.864], [1.91, 1.917, 9.328], [7.682, 1.894, 10.79], [7.677, 3.833, 0.728], [1.918, 3.837, 2.166], [1.907, 5.767, 3.595], [7.682, 5.762, 5.073], [7.679, 3.836, 6.456], [1.895, 3.833, 7.869], [1.914, 5.765, 9.322], [7.677, 5.789, 10.796], [3.845, 0.003, 0.726], [5.79, 0.032, 2.166], [5.75, 1.915, 3.617], [3.865, 1.915, 4.995], [3.845, 0.031, 6.433], [5.784, 0.004, 7.87], [5.773, 1.917, 9.327], [3.841, 1.921, 10.758], [3.846, 3.838, 0.726], [5.764, 3.809, 2.19], [5.775, 5.766, 3.594], [3.841, 5.766, 5.018], [3.845, 3.809, 6.431], [5.789, 3.837, 7.875], [5.769, 5.765, 9.321], [3.846, 5.761, 10.763], [7.676, 0.009, 12.215], [1.891, 0.005, 13.629], [1.933, 1.916, 15.104], [7.654, 1.92, 16.536], [7.677, 3.833, 12.215], [1.918, 3.837, 13.653], [1.907, 5.767, 15.082], [7.682, 5.762, 16.56], [3.845, 0.003, 12.212], [5.79, 0.032, 13.653], [5.75, 1.915, 15.103], [3.865, 1.915, 16.482], [3.846, 3.838, 12.213], [5.764, 3.809, 13.677], [5.775, 5.766, 15.081], [3.841, 5.766, 16.505], [0.004, 7.666, 17.934], [1.914, 7.655, 19.385], [1.891, 1.914, 20.821], [7.677, 1.923, 22.25], [7.655, 0.007, 23.6], [1.917, 7.655, 24.989], [1.916, 1.947, 26.406], [7.678, 1.921, 27.859], [7.653, 3.858, 17.955], [1.918, 3.867, 19.389], [1.917, 5.767, 20.797], [7.678, 5.758, 22.194], [0.022, 3.833, 23.606], [1.89, 3.868, 25.011], [1.912, 5.739, 26.403], [7.679, 5.762, 27.802], [3.836, 7.67, 17.938], [5.768, 7.657, 19.383], [5.792, 1.949, 20.796], [3.847, 1.898, 22.23], [3.869, 7.664, 23.62], [5.766, 7.653, 24.99], [5.764, 1.888, 26.402], [3.844, 1.926, 27.853], [3.871, 3.855, 17.96], [5.765, 3.867, 19.387], [5.767, 5.737, 20.775], [3.846, 5.783, 22.172], [3.816, 3.857, 23.629], [5.792, 3.867, 25.014], [5.769, 5.788, 26.4], [3.843, 5.757, 27.796], [0.004, 7.666, 29.27], [1.914, 7.655, 30.721], [1.891, 1.914, 32.156], [7.677, 1.923, 33.586], [7.653, 3.858, 29.291], [1.918, 3.867, 30.725], [1.917, 5.767, 32.133], [7.678, 5.758, 33.53], [3.836, 7.67, 29.274], [5.768, 7.657, 30.719], [5.792, 1.949, 32.132], [3.847, 1.898, 33.566], [3.871, 3.855, 29.296], [5.765, 3.867, 30.723], [5.767, 5.737, 32.111], [3.846, 5.783, 33.508]]}, "superlattice_after_relaxing": {"cell_A": [[7.682, 0.0, 0.0], [0.0, 7.682, 0.0], [0.0, 0.0, 34.234]], "symbols": ["Si", "Ge", "Ge", "Ge", "Si", "Ge", "Ge", "Ge", "Ge", "Ge", "Ge", "Ge", "Si", "Ge", "Ge", "Ge", "Ge", "Ge", "Si", "Si", "Ge", "Ge", "Ge", "Ge", "Ge", "Ge", "Ge", "Ge", "Ge", "Ge", "Ge", "Ge", "Si", "Ge", "Ge", "Ge", "Ge", "Ge", "Ge", "Ge", "Ge", "Ge", "Si", "Si", "Ge", "Ge", "Ge", "Ge", "Ge", "Ge", "Ge", "Si", "Si", "Ge", "Ge", "Ge", "Ge", "Ge", "Si", "Ge", "Si", "Si", "Si", "Ge", "Ge", "Ge", "Ge", "Ge", "Si", "Si", "Ge", "Ge", "Ge", "Si", "Si", "Ge", "Ge", "Ge", "Si", "Ge", "Ge", "Ge", "Ge", "Si", "Ge", "Ge", "Si", "Ge", "Ge", "Ge", "Ge", "Ge", "Ge", "Si", "Si", "Ge"], "positions_A": [[7.667, 0.028, 0.709], [1.881, 0.006, 2.134], [1.931, 1.913, 3.617], [7.656, 1.919, 5.052], [7.679, 0.006, 6.459], [1.898, 0.007, 7.862], [1.907, 1.917, 9.324], [7.682, 1.893, 10.794], [7.673, 3.809, 0.72], [1.91, 3.836, 2.17], [1.896, 5.77, 3.593], [7.682, 5.763, 5.081], [7.679, 3.835, 6.457], [1.894, 3.834, 7.868], [1.91, 5.765, 9.32], [7.678, 5.79, 10.802], [3.852, -0.005, 0.742], [5.797, 0.032, 2.173], [5.751, 1.914, 3.623], [3.864, 1.915, 4.995], [3.845, 0.03, 6.43], [5.784, 0.003, 7.867], [5.774, 1.916, 9.324], [3.84, 1.919, 10.75], [3.848, 3.844, 0.751], [5.77, 3.808, 2.199], [5.784, 5.766, 3.599], [3.839, 5.767, 5.01], [3.844, 3.811, 6.428], [5.788, 3.838, 7.872], [5.771, 5.766, 9.32], [3.844, 5.763, 10.757], [7.679, 0.01, 12.225], [1.9, 0.007, 13.637], [1.946, 1.922, 15.112], [7.65, 1.931, 16.506], [7.677, 3.833, 12.221], [1.928, 3.835, 13.65], [1.922, 5.761, 15.084], [7.677, 5.754, 16.519], [3.843, 0.005, 12.206], [5.781, 0.034, 13.65], [5.738, 1.917, 15.1], [3.872, 1.921, 16.506], [3.845, 3.836, 12.199], [5.752, 3.808, 13.671], [5.76, 5.765, 15.073], [3.847, 5.765, 16.529], [-0.007, 7.684, 17.943], [1.917, 7.676, 19.381], [1.891, 1.911, 20.844], [7.678, 1.924, 22.267], [7.656, 0.002, 23.601], [1.917, 7.652, 24.99], [1.916, 1.948, 26.403], [7.68, 1.919, 27.859], [7.654, 3.841, 17.981], [1.927, 3.848, 19.398], [1.924, 5.771, 20.779], [7.683, 5.758, 22.181], [0.025, 3.839, 23.606], [1.889, 3.871, 25.012], [1.911, 5.738, 26.402], [7.679, 5.763, 27.798], [3.851, 7.719, 17.942], [5.768, 7.671, 19.403], [5.794, 1.952, 20.821], [3.848, 1.897, 22.247], [3.87, 7.66, 23.625], [5.768, 7.65, 24.99], [5.766, 1.888, 26.399], [3.843, 1.928, 27.852], [3.873, 3.808, 17.953], [5.759, 3.855, 19.397], [5.761, 5.735, 20.771], [3.844, 5.785, 22.17], [3.815, 3.862, 23.634], [5.795, 3.87, 25.014], [5.77, 5.789, 26.398], [3.843, 5.755, 27.79], [0.008, 7.662, 29.271], [1.92, 7.646, 30.726], [1.89, 1.919, 32.142], [7.673, 1.898, 33.555], [7.65, 3.862, 29.284], [1.911, 3.873, 30.719], [1.915, 5.76, 32.148], [7.668, 5.782, 33.539], [3.832, 7.666, 29.264], [5.761, 7.65, 30.707], [5.789, 1.941, 32.112], [3.847, 1.924, 33.544], [3.872, 3.859, 29.298], [5.77, 3.871, 30.722], [5.766, 5.741, 32.11], [3.853, 5.755, 33.515]]}, "run_times": ["r²SCAN+rVV10 relaxation of a strained layer in VASP, 2 runs (32 atoms): 1,578 to 1,650 s each on 16 vCPUs (AMD EPYC, Intel Xeon).", "r²SCAN and HSE06 levels of a strained layer in VASP, 2 runs (32 atoms): 3,034 to 3,094 s each on 16 vCPUs (AMD EPYC, Intel Xeon).", "r²SCAN levels of a strained layer, without and with spin–orbit coupling, in VASP, 2 runs (32 atoms): 943 to 1,081 s each on 16 vCPUs (AMD EPYC).", "r²SCAN relaxation of the superlattice in VASP (96 atoms): 765 s on 60 vCPUs (AMD EPYC)."]}